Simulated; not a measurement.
{"formula": "KPb2Cl5", "space_group": "P2_1/c", "property": "a calculation that gave no result", "of": "the electronic and static permittivities, Born charges and optical vibrations at Γ", "method": {"name": "the dielectric response, starting from the crystal as relaxed in PBE0", "program": "our DFT code", "in_general": "Perturbation theory gives the electronic permittivity and Born charges, without dispersion corrections. Where it can't take the ground state's functional, the crystal is relaxed in another. Harmonic vibrations give the ions' part. Against measurements, r²SCAN's electronic permittivity was typically 5% off (HSE06's 2%), at worst 31% high or 66% low, and the top frequency 3%. Across 120 crystals, r²SCAN's static permittivity was typically 4% off below 20, and 21% above. Our DFT code gives the electrons' response and force constants. A repeat uses VASP. Our own scripts take slopes where VASP gives only forces or Berry phases, impose symmetry and sum rules, find the modes, and apply Gonze and Lee's formulas."}, "notes": ["Its times may leave out other runs that it had begun."], "structure": {"cell": {"a": 8.894, "b": 8.121, "c": 12.657, "beta": 90.22}, "sites": [["K", "4e", 0.0115, 0.0455, 0.3268], ["Pb", "4e", 0.2436, 0.5638, 0.4956], ["Pb", "4e", 0.514, -0.0112, 0.3259], ["Cl", "4e", 0.0397, 0.1754, 0.0805], ["Cl", "4e", 0.2657, 0.6885, 0.7172], ["Cl", "4e", 0.262, 0.1471, 0.811], ["Cl", "4e", 0.2807, 0.5434, 0.9972], ["Cl", "4e", 0.4586, 0.1619, 0.1021]], "relaxed_in": "PBE0", "starting_structure": "a measured one from the Crystallography Open Database"}, "notes_on_the_results": {"notes": ["It was stopped before it finished."]}, "run_times": {"this_calculation": ["Our DFT code, PBE0 DFPT Γ-point phonons with their ground state, unfinished (32 atoms, 4 k-points): 5.0 h on 16 vCPUs (Intel Xeon)."]}}